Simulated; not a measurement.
{"formula": "Ti5GaAl4", "space_group": "P4/mmm", "property": "phonon-limited electrical resistivity", "method": {"name": "Harmonic phonons and their coupling to the electrons by linear response in r²SCAN, without spin–orbit coupling, and then the Boltzmann equation, whose result our own script scales to the converged plasma energy", "program": "dft", "known_error": "In our tests it gave 0.35 to 1.6 times the measured resistivities of 37 compounds, and typically 0.85 times."}, "notes": ["Ga and Al are ordered here on sites with like surroundings, over which a real sample may mix them at random. The resistivity is the ordered model's. Scattering by disorder is left out, and can far outweigh the phonons', so the disordered alloy's may be many times higher.", "The mesh of phonons stands for a supercell 11 Å wide. The electrons' smearing of 0.4 eV, with which the phonons were calculated, can hide a weak charge-density wave. For the sums over the Fermi surface, the phonons and their coupling were interpolated onto a much denser mesh.", "The resistivity that is given without an axis is the inverse of the conductivity's mean over directions, the mean free path is a mean too, and the plasma energy a root mean square.", "Spin fluctuations are left out, and if they are strong here they would add to the resistivity.", "In our tests on 20 superconductors, λ in r²SCAN was typically 1.5 times the value inferred from experiment."], "caution": "Some of these results are doubtful; see the notes after them.", "structure": {"cell": {"a": 2.809, "c": 20.197}, "sites": [["Ti", "1a", 0, 0, 0], ["Ti", "2g", 0, 0, 0.2013], ["Ti", "2g", 0, 0, 0.4028], ["Ga", "1d", 0.5, 0.5, 0.5], ["Al", "2h", 0.5, 0.5, 0.1007], ["Al", "2h", 0.5, 0.5, 0.3021]], "relaxed_in": "r²SCAN", "starting_structure": "a guess, made by putting other elements into another crystal's structure, and relaxing or resizing it with learned potentials"}, "values": {"resistivity_300K_microohm_cm": 18, "resistivity_by_axis_300K_microohm_cm": {"a": 14, "c": 33}, "resistivity_rise_300K_percent_per_K": 0.38, "resistivity_77K_microohm_cm": 2.1, "resistivity_of_8nm_wire_along_best_of_three_axes_300K_microohm_cm": 21, "current_weighted_mean_free_path_300K_nm": 5.9, "drude_lifetime_300K_fs": 12, "electronic_thermal_conductivity_by_wiedemann_franz_300K_W_per_m_K": 42, "plasma_energy_eV": 4.9, "plasma_energy_by_axis_eV": {"a": 5.2, "c": 4.2}, "root_mean_square_fermi_speed_1e6_m_per_s": 0.44, "states_of_both_spins_at_fermi_level_per_eV_per_atom": 0.75, "electron_phonon_coupling_lambda": 0.38, "transport_electron_phonon_coupling": 0.41, "phonon_energy_below_which_half_of_the_transport_coupling_lies_meV": 22, "phonon_energy_below_which_half_of_the_resistivity_at_77K_lies_meV": 17}, "ground_state": {"method": "r²SCAN", "program": "dft", "energy_above_hull_meV_per_atom": 6, "magnetic_order": "none"}, "notes_on_the_results": {"notes": ["In μΩ cm, the resistivity is 1207 times the transport coupling, λ_tr, over the square of the plasma energy in eV, times 0.92 for how fully 300 K excites the phonons, and times 0.91 for the rest: the current favours the states that scatter least, and the bands change within kT of the Fermi level. The rise with temperature and the value at 77 K are by Ziman's formula, which at 77 K lay 10 to 80% above the full Boltzmann equation in our tests.", "The wire is a square one along a, the best of three directions at right angles, whose walls scatter every electron diffusely. Wires in other directions may differ: in our two tests on cubic metals, they gave up to 7% more in NiAl, and about twice as much in ReO₃.", "The mean free path isn't scaled to the converged plasma energy, and its convergence with the mesh for the Fermi surface wasn't checked. With an eighth of the points on the mesh for the Fermi surface, the resistivity comes out within 1%, and the wire's differs by under 1%. The full mesh's density of states is within 3% of the converged one. The phonons' own mesh wasn't refined. At q = (0, 0, 0.5), q = (0.5, 0, 0.5) and q = (0.5, 0.5, 0.5) in the reciprocal axes of the cell that is given, where a distortion would double the primitive cell, the phonons are merely interpolated, so an instability there could be missed."]}, "run_times": {"this_property": ["r²SCAN single point, 2 runs (10 atoms): 6 s (64 k-points) and 16 s (676 k-points) on 4 vCPUs (Intel Xeon).", "r²SCAN relaxation (10 atoms, 242 k-points, 3 steps): 16 s on 4 vCPUs (Intel Xeon).", "r²SCAN DFPT electron–phonon coupling with its ground state, Boltzmann resistivity and Eliashberg equations (10 atoms, 432 k-points, 16-point q-mesh, 8,192-point fine k- and q-mesh): 43 min on 60 vCPUs (Intel Xeon).", "Together these used 43 vCPU-hours."]}}